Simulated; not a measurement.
{"formula": "Li3AsO4", "space_group": "Pmn2_1", "property": "phonon spectrum", "method": {"name": "harmonic phonons by finite displacements in r²SCAN", "program": "The DFT code for the forces and phonopy 4.13 for the interpolation, with our own scripts for the force constants and sums", "known_error": "In our tests of r²SCAN on insulators without moments, the highest optical frequency at Γ, without any longitudinal shift, was typically 1.3% from the measured one (91 crystals) and the entropy at 298 K 1.2% (62), with nine in ten within about 6 and 4%, but one soft polar mode was 30% too low."}, "notes": ["The force constants are from frozen waves at 12 distinct wavevectors, on a superlattice that is at least 10 Å across.", "The LO–TO splitting is from Born charges and ε∞ found by perturbation theory with r²SCAN.", "The optical frequencies at Γ are without the shift of the longitudinal modes.", "The sums over the modes are given whether or not the crystal survives to each temperature, and leave out anharmonicity and thermal expansion.", "An instability between the calculated wavevectors could be missed, as could a weak one to a uniform strain.", "The Debye temperature is that of a Debye spectrum with the same mean frequency, and can lie far from the usual one, which rests on the sound waves.", "The dispersion's lines are in the reciprocal axes of the conventional cell, and run from Γ up to the wave that doubles the primitive cell. A point with * is interpolated, which is least sure for the lowest branches, and can make a real mode imaginary. At ζ = 0 the longitudinal modes have their shift for that direction.", "Wavevectors q are in the reciprocal axes of the conventional cell.", "The remaining notes are on the crystal's structure and ground state.", "The gap in r²SCAN is typically 20 to 30% too narrow, by our tests."], "values": {"has_imaginary_modes": false, "highest_frequency_cm-1": 899, "optical_frequencies_at_gamma_cm-1": [133, 145, 156, 190, 225, 250, 251, 253, 300, 311, 336, 340, 340, 358, 368, 375, 382, 391, 409, 416, 419, 422, 428, 433, 435, 451, 457, 462, 473, 478, 480, 484, 498, 513, 524, 529, 536, 796, 800, 805, 810, 811, 821, 825, 826], "highest_longitudinal_frequency_at_gamma_cm-1": 899, "frequencies_at_zone_boundary_cm-1": {"q = (0, 1/2, 0)": [81, 90, 121, 127, 132, 154, 168, 221, 233, 240, 256, 264, 315, 321, 336, 352, 354, 363, 376, 390, 391, 397, 419, 422, 424, 424, 442, 445, 445, 451, 455, 470, 490, 495, 504, 517, 519, 536, 538, 600, 799, 804, 806, 813, 813, 820, 832, 889], "q = (1/2, 0, 0)": [97, 97, 98, 98, 138, 138, 219, 219, 262, 262, 279, 279, 317, 317, 332, 332, 355, 355, 393, 393, 399, 399, 420, 420, 431, 431, 439, 439, 463, 463, 470, 470, 482, 482, 488, 488, 501, 501, 577, 577, 802, 802, 809, 809, 814, 814, 868, 868], "q = (0, 0, 1/2)": [107, 107, 108, 108, 152, 152, 189, 189, 191, 191, 237, 237, 314, 314, 329, 329, 335, 335, 394, 394, 413, 413, 423, 423, 430, 430, 454, 454, 461, 461, 476, 476, 505, 505, 521, 521, 528, 528, 562, 562, 809, 809, 813, 813, 817, 817, 856, 856], "q = (1/2, 1/2, 0)": [111, 111, 116, 116, 166, 166, 197, 197, 225, 225, 300, 300, 311, 311, 334, 334, 360, 360, 387, 387, 406, 406, 412, 412, 427, 427, 439, 439, 443, 443, 457, 457, 482, 482, 495, 495, 537, 537, 573, 573, 801, 801, 805, 805, 822, 822, 864, 864], "q = (1/2, 0, 1/2)": [123, 123, 132, 132, 157, 157, 177, 177, 209, 209, 229, 229, 313, 313, 339, 339, 369, 369, 374, 374, 389, 389, 427, 427, 435, 435, 444, 444, 464, 464, 478, 478, 498, 498, 504, 504, 546, 546, 560, 560, 803, 803, 810, 810, 832, 832, 852, 852], "q = (0, 1/2, 1/2)": [128, 128, 137, 137, 159, 159, 194, 194, 208, 208, 217, 217, 293, 293, 298, 298, 324, 324, 385, 385, 412, 412, 430, 430, 438, 438, 450, 450, 455, 455, 476, 476, 515, 515, 532, 532, 536, 536, 564, 564, 809, 809, 811, 811, 834, 834, 848, 848], "q = (1/2, 1/2, 1/2)": [141, 141, 151, 151, 156, 156, 191, 191, 209, 209, 220, 220, 311, 311, 322, 322, 349, 349, 365, 365, 381, 381, 427, 427, 436, 436, 446, 446, 452, 452, 479, 479, 517, 517, 522, 522, 542, 542, 558, 558, 816, 816, 826, 826, 832, 832, 835, 835]}, "dispersion_cm-1": {"(ζ, 0, 0)": {"ζ = 0": [0, 0, 0, 133, 145, 156, 190, 225, 250, 251, 253, 300, 311, 336, 340, 341, 358, 368, 375, 383, 391, 409, 416, 419, 422, 433, 435, 451, 455, 457, 462, 473, 478, 484, 488, 513, 524, 529, 536, 587, 801, 805, 809, 811, 821, 825, 826, 886], "ζ = 1/4*": [49, 50, 81, 135, 137, 147, 213, 216, 236, 267, 271, 294, 311, 333, 333, 339, 343, 356, 388, 394, 399, 412, 415, 415, 428, 429, 438, 443, 461, 461, 463, 472, 474, 484, 492, 495, 508, 519, 560, 585, 801, 806, 808, 811, 813, 819, 847, 881], "ζ = 1/2": [97, 97, 98, 98, 138, 138, 219, 219, 262, 262, 279, 279, 317, 317, 332, 332, 355, 355, 393, 393, 399, 399, 420, 420, 431, 431, 439, 439, 463, 463, 470, 470, 482, 482, 488, 488, 501, 501, 577, 577, 802, 802, 809, 809, 814, 814, 868, 868]}, "(0, ζ, 0)": {"ζ = 0": [0, 0, 0, 133, 145, 156, 190, 225, 250, 251, 253, 300, 311, 336, 340, 340, 359, 368, 375, 382, 391, 409, 416, 419, 422, 428, 433, 435, 457, 462, 473, 476, 478, 480, 498, 513, 523, 529, 536, 594, 796, 801, 805, 809, 811, 823, 825, 899], "ζ = 1/4*": [52, 53, 92, 132, 145, 151, 185, 226, 227, 244, 251, 286, 323, 324, 333, 351, 351, 361, 376, 389, 393, 410, 419, 421, 427, 427, 432, 440, 445, 448, 462, 477, 492, 496, 502, 503, 519, 534, 538, 598, 797, 802, 807, 811, 812, 823, 827, 894], "ζ = 1/2": [81, 90, 121, 127, 132, 154, 168, 221, 233, 240, 256, 264, 315, 321, 336, 352, 354, 363, 376, 390, 391, 397, 419, 422, 424, 424, 442, 445, 445, 451, 455, 470, 490, 495, 504, 517, 519, 536, 538, 600, 799, 804, 806, 813, 813, 820, 832, 889]}, "(0, 0, ζ)": {"ζ = 0": [0, 0, 0, 133, 145, 156, 190, 225, 250, 251, 253, 300, 311, 336, 340, 340, 358, 369, 375, 382, 391, 409, 419, 422, 428, 433, 433, 451, 454, 457, 473, 478, 480, 484, 498, 513, 524, 526, 536, 570, 796, 803, 808, 811, 821, 825, 826, 888], "ζ = 1/4": [56, 60, 103, 132, 138, 150, 185, 213, 215, 226, 242, 267, 311, 324, 328, 331, 342, 374, 388, 391, 392, 414, 420, 422, 425, 433, 454, 456, 456, 456, 473, 485, 489, 498, 502, 520, 526, 532, 537, 571, 800, 806, 810, 818, 820, 823, 828, 880], "ζ = 1/2": [107, 107, 108, 108, 152, 152, 189, 189, 191, 191, 237, 237, 314, 314, 329, 329, 335, 335, 394, 394, 413, 413, 423, 423, 430, 430, 454, 454, 461, 461, 476, 476, 505, 505, 521, 521, 528, 528, 562, 562, 809, 809, 813, 813, 817, 817, 856, 856]}}, "density_of_states": {"bin_width_cm-1": 50, "percent_of_modes": [0, 2, 7, 6, 7, 3, 9, 9, 15, 12, 9, 4, 0, 0, 0, 0, 14, 2]}, "mean_frequency_cm-1": 435, "mean_frequency_by_element_cm-1": {"Li": 427, "As": 329, "O": 468}, "debye_temperature_of_the_mean_frequency_K": 835, "widest_gap_cm-1": 196, "branch_groups": [{"branches": 40, "range_cm-1": [0, 600], "kinetic_energy_percent": {"Li": 45, "O": 43, "As": 12}}, {"branches": 8, "range_cm-1": [796, 899], "kinetic_energy_percent": {"O": 83, "As": 15}}], "zero_point_energy_meV_per_atom": 80.9, "vibrational_free_energy_meV_per_atom": {"50 K": 81, "100 K": 80, "200 K": 74, "298 K": 62, "600 K": -7, "1000 K": -154}, "vibrational_entropy_J_per_K_mol_atoms": {"50 K": 0.6, "100 K": 2.7, "200 K": 8.7, "298 K": 14.7, "600 K": 28.9, "1000 K": 40.8}, "isochoric_heat_capacity_J_per_K_mol_atoms": {"50 K": 1.5, "100 K": 5.2, "200 K": 12.7, "298 K": 17.3, "600 K": 22.4, "1000 K": 24.0}, "isochoric_specific_heat_at_298_K_J_per_g_K": 0.867, "mean_on_site_force_constant_N_per_m": {"Li": 79, "As": 820, "O": 264}, "rms_displacement_along_one_axis_at_298_K_Å": {"Li": 0.105, "As": 0.071, "O": 0.088}, "rms_displacement_along_one_axis_at_0_K_Å": {"Li": 0.08, "As": 0.036, "O": 0.057}, "rms_displacement_by_axis_at_298_K_Å": {"Li": {"a": 0.103, "b": 0.104, "c": 0.109}, "As": {"a": 0.071, "b": 0.07, "c": 0.072}, "O": {"a": 0.087, "b": 0.088, "c": 0.09}}}, "measured": ["Measured: highest zone-centre phonon 870 cm⁻¹ (powder, infrared absorption)."], "structure": {"cell": {"a": 6.25, "b": 5.366, "c": 4.943}, "sites": [["Li", "2a", 0, 0.1655, 0], ["Li", "4b", 0.2478, 0.331, 0.4999], ["As", "2a", 0, 0.8296, 0.4924], ["O", "2a", 0, 0.1285, 0.602], ["O", "2a", 0, 0.8245, 0.1498], ["O", "4b", 0.2219, 0.6804, 0.6047]], "relaxed_in": "r²SCAN", "starting_structure": "a calculated one from the Materials Project"}, "ground_state": {"method": "r²SCAN", "program": "dft", "energy_above_hull_meV_per_atom": 0, "magnetic_order": "none"}, "notes_on_the_results": {"notes": ["The zone's boundary is listed only where a wave doubles the cell. The softest mode there has 51% of its kinetic energy on As and 39% on O, and moves the atoms mostly along a."]}, "run_times": {"this_property": ["r²SCAN single point, 29 runs (16 atoms, 64 k-points): 12 to 16 s each on 4 vCPUs (AMD EPYC), summing to 6.5 min.", "r²SCAN single point, 144 runs: from 4 s (32 atoms, 32 k-points) to 18 s (64 atoms, 16 k-points) on 16 vCPUs (AMD EPYC), summing to 25 min.", "r²SCAN DFPT permittivity and Born charges with their ground state (16 atoms, 72 k-points, further k-points of its own for the field's response): 12 s on 16 vCPUs (AMD EPYC).", "phonopy, phonon spectrum and thermal properties from given force constants (16 atoms): 4 s on 4 vCPUs (AMD EPYC).", "phonopy, phonon density of states from given force constants (16 atoms): 2 s on 4 vCPUs (AMD EPYC).", "phonopy, phonon dispersion from given force constants (16 atoms): 1 s on 4 vCPUs (AMD EPYC).", "Together these used 7.1 vCPU-hours."]}}